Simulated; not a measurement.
{"formula": "Hf4ON", "space_group": "P2_1/c", "property": "electric field gradients and quadrupole couplings", "method": {"name": "r²SCAN", "program": "dft", "known_error": "In our tests on 74 crystals, 83 quadrupole couplings of various elements lay typically 10% from the measured ones, and within 25% four times in five, though small ones can be far off."}, "notes": ["The gradients are for atoms at rest. Vzz is the tensor's principal value of largest size. A coupling is the size of eQVzz/h, for the isotope's tabulated quadrupole moment Q (Stone, IAEA, INDC(NDS)-0833, 2021). A site's number counts its element's sites in the structure's order.", "Spin–orbit coupling is left out, which can move the gradients at and beside Hf. In our tests it moved some heavy elements' by next to nothing, and Bi's in Bi₂Se₃ by over half."], "caution": "Some of these results are doubtful; see the notes after them.", "values": {"sites": {"Hf1": {"Vzz_1e21_V_per_m2": -13.3, "asymmetry": 0.41, "isotope": "177Hf", "quadrupole_coupling_size_MHz": 1080, "highest_NQR_line_MHz": 227}, "Hf2": {"Vzz_1e21_V_per_m2": -14.8, "asymmetry": 0.67, "isotope": "177Hf", "quadrupole_coupling_size_MHz": 1204, "highest_NQR_line_MHz": 246}, "O": {"Vzz_1e21_V_per_m2": 0.92, "asymmetry": 0.83, "isotope": "17O", "quadrupole_coupling_size_MHz": 0.572, "highest_NQR_line_MHz": 0.156}, "N": {"Vzz_1e21_V_per_m2": -0.53, "asymmetry": 0.72, "Vzz_axis": "at 37° to its shortest bond (to Hf)", "isotope": "14N", "quadrupole_coupling_size_MHz": 0.262, "highest_NQR_line_MHz": 0.244}}}, "structure": {"cell": {"a": 6.386, "b": 5.096, "c": 6.472, "beta": 119.56}, "sites": [["Hf", "4e", 0.1719, 0.2466, 0.8366], ["Hf", "4e", 0.3356, 0.7478, 0.165], ["O", "2a", 0, 0, 0], ["N", "2b", 0.5, 0, 0]], "relaxed_in": "r²SCAN", "starting_structure": "a calculated one from the Alexandria database"}, "ground_state": {"method": "r²SCAN", "program": "dft", "energy_above_hull_meV_per_atom": 41, "magnetic_order": "none"}, "notes_on_the_results": {"notes": ["By Löwdin's projections, N's p orbital along the axis of Vzz holds 1.40 electrons, and the two across it 1.39 each on average. These counts move charge from anions to cations, so they compare only between sites with like neighbours, and to about 0.03 electron. In our tests an imbalance of under 0.2 electron followed the gradient poorly.", "At Hf1, Hf2 and O, a coarser mesh of k-points may change the gradient by up to a quarter, or by 0.04 × 10²¹ V/m² where it is small.", "Where the asymmetry is near 1, Vzz's sign and axis say little."]}, "run_times": {"this_property": ["r²SCAN single point with electric field gradients, 2 runs (12 atoms): 20 s (504 k-points) and 37 s (1,008 k-points) on 16 vCPUs (AMD EPYC).", "r²SCAN single point (12 atoms, 504 k-points): 31 s on 16 vCPUs (AMD EPYC).", "Together these used 23 vCPU-minutes."]}}